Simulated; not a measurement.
{"property": "core-level binding energies and their shifts (XPS)", "surface": "bare Cu(111)", "species": "GeCl2 (germanium dichloride), after a reaction on the surface. It is split into Ge (bonded to the surface's Cu) and 2 × Cl (bonded to the surface's Cu). Within the adsorbate 2 Ge–Cl bonds opened.", "structure_from": "r²SCAN+rVV10 in our DFT code relaxed it, after a search with a learned potential. That search was for the whole adsorbate and met this product on the way, so other products may lie lower, and the barrier to it wasn't calculated. In that functional it lies at -2.67 eV from the clean slab and the free adsorbate.", "series": ["Core levels of the products of the adsorption of GeCl2 on the metals, nitrides and oxides that meet in selective deposition, changing the surface"], "slab": "The slab was cut from the bulk crystal, with 4 atomic layers. The lowest 2 are held at the bulk's places. Here its cell has 64 Cu, Ge and 2 Cl in all, on 0.88 nm², which makes 1.14 of the added species per nm².", "definition": "A binding energy is the energy that takes one electron out of that atom's core shell, with the other electrons relaxed and the nuclei held, as in the main line of an X-ray photoelectron spectrum (XPS). It counts from the Fermi level. For a shift from a gas, the clean face's work function is added. A shift is this line less the other, so that a positive one is a higher binding energy. Its initial-state part is the change in the depth of the shell's Kohn–Sham level without a hole, and its final-state part is the rest, which is negative where the hole is better screened. Satellites, multiplets and vibrations are left out.", "method": "Plane-wave PAW DFT in VASP 6.6.1, in r²SCAN, RPBE and PBEsol, all on that one structure, with a cutoff of 450 eV, real-space projectors, Gaussian smearing of 0.15 eV, a shifted 4×4 mesh, and the Coulomb kernel cut off across the vacuum. The PAW files are Cu, Ge_d and Cl_GW. Each energy is the difference of two self-consistent total energies, with and without the hole (ΔSCF). The hole is spherical and has no spin, and the rest of the core is frozen. The runs have no spin. The electron goes to the Fermi level. Our own classical correction, for a charge and its mirror image with the calculated dipole, takes out the repulsion of the hole's periodic images. Ge's 3d shell is in the valence, so a hole in its 3p shell stands in for one in 3d. Charges are Bader's, from critic2, and count the hole's own. They're only a rough guide to a shift, since a hole makes its atom's basin swell, and the border between two atoms of one element moves easily. So a species' gain of Bader electrons overstates what the hole draws from the slab, most of all where its atom is bonded to the surface. A bond here is a distance within about 0.4 Å of the sum of two covalent radii.", "scale": "The calculation gives only differences, so each functional is made to match one measured line of each element, which no shift depends on: Ge 3d5/2 at 36.85 eV in GeH4 gas (our estimate from the unresolved doublet's 36.9 eV in Perry and Jolly, 1973, on a later calibration); Cl 2p3/2 at 207.39 eV in HCl gas (as given by Beach, 1985); Cu 2p3/2 at 932.7 eV from the Fermi level in copper (as given by the X-Ray Data Booklet).", "known_errors": "Our lab check was on faces of metals, clean and with atoms or small molecules. r²SCAN missed 19 measured shifts of the substrate's own top atoms by 0.07 eV on average, or 20% of their mean size (RPBE by 0.06 eV and PBEsol by 0.06 eV), and by 0.1 at most, and had the right sign in 15 of the 15 of 0.2 eV or more. It missed 34 binding energies by 0.20 eV on average, or 0.05% (RPBE by 0.26 eV and PBEsol by 0.27 eV), and by 0.7 at most. In a change of those from one species or surface to another it missed by 0.29 eV, or 23% of the changes' mean size. That met our own marks. It had no case like this one, with such a species on this sort of substrate, so these values' errors may be larger. On the molecules by which we chose the PAW files, r²SCAN's shifts differed on average from those of all-electron PySCF, whose whole core relaxes, by 0.04 eV for Ge (1%; 5 molecules; 0.10 eV in the final-state part alone), 0.09 eV for Cl (3%; 7 molecules; 0.03 eV in the final-state part alone) and 0.09 eV for Cu (16%; 3 molecules; 0.10 eV in the final-state part alone). In tests on Al, Cu or Ru, a line moved by 0.02 eV on average and 0.07 at most with the holes twice as far apart, at the same coverage (6 holes, in PBEsol); by 0.01 eV on average and 0.02 at most with a finer k-mesh (6 holes, in PBEsol); by 0.04 eV on average and 0.14 at most with a cutoff of 600 eV and exact projectors (6 holes, in r²SCAN). At the top of a tall species the holes' distance moved one by 0.11 eV. No thicker slab of a metal was tested. No shift of a surface species from a free molecule was checked against measurements, and such a one also has the error of the face's vacuum level. The lines are for this coverage, and include the field of the species in the other cells. In three PBEsol tests outside metals, a quarter of the coverage moved a line by 0.14 to 0.37 eV, or 14 to 27% of the species' change to the vacuum level. A line also depends on its structure: bonds 0.02 Å shorter moved one molecule's Hf 4f by 0.22 eV.", "substrate": {"about": "Its own lines are of a hole in a supercell of 64 atoms of the bulk crystal, at the slab's calculated lattice. The scales' crystals have lattices of their own, so even a pure metal's line can differ a little from the one that sets its scale.", "binding_energy_eV": {"Cu 2p3/2": {"r²SCAN": 932.8, "RPBE": 932.81, "PBEsol": 932.81}}, "clean_face's_work_function_eV": {"r²SCAN": 4.85, "RPBE": 4.61, "PBEsol": 4.92}, "work_function_with_the_species_in_r²SCAN_eV": 5.04}, "lines": [{"line": "Ge 3d5/2", "atom": "Ge1", "which_is": "Ge, bonded to 3 Cu of the surface", "atoms_like_it_with_itself": 1, "bond_lengths_ang": {"surface Cu": [2.35, 2.35, 2.36]}, "height_over_the_clean_face's_outermost_heavy_atom_ang": 1.8, "binding_energy_eV": {"r²SCAN": 28.26, "RPBE": 28.48, "PBEsol": 28.54}, "shifts": [{"from": "free GeCl2's Ge bonded to 2 Cl", "eV": {"r²SCAN": -5.37, "RPBE": -5.27, "PBEsol": -4.98}, "initial-state_part_in_r²SCAN_eV": -1.22, "final-state_part_in_r²SCAN_eV": -4.15}], "in_r²SCAN": {"bader_charge_without_and_with_the_hole_e": [0.19, -0.13], "species'_gain_of_bader_electrons_with_the_hole": 1.31, "correction_for_the_hole's_images_already_included_eV": 0.0}}, {"line": "Cl 2p3/2", "atom": "Cl2", "which_is": "Cl, bonded to 3 Cu of the surface", "atoms_like_it_with_itself": 2, "bond_lengths_ang": {"surface Cu": [2.36, 2.36, 2.37]}, "height_over_the_clean_face's_outermost_heavy_atom_ang": 1.9, "binding_energy_eV": {"r²SCAN": 198.28, "RPBE": 198.36, "PBEsol": 198.37}, "shifts": [{"from": "free GeCl2's Cl bonded to Ge", "eV": {"r²SCAN": -2.51, "RPBE": -2.6, "PBEsol": -2.4}, "initial-state_part_in_r²SCAN_eV": 0.36, "final-state_part_in_r²SCAN_eV": -2.87}], "in_r²SCAN": {"bader_charge_without_and_with_the_hole_e": [-0.53, -0.02], "species'_gain_of_bader_electrons_with_the_hole": 0.57, "correction_for_the_hole's_images_already_included_eV": -0.01}}, {"line": "Cu 2p3/2", "atom": "Cu3", "which_is": "surface Cu bonded to 9 Cu, and to Cl of the species", "atoms_like_it_with_itself": 6, "bond_lengths_ang": {"Cu": "2.47 to 2.58", "species Cl": [2.36]}, "height_over_the_clean_face's_outermost_heavy_atom_ang": 0.0, "binding_energy_eV": {"r²SCAN": 932.61, "RPBE": 932.61, "PBEsol": 932.62}, "shifts": [{"from": "the substrate's own line", "eV": {"r²SCAN": -0.19, "RPBE": -0.2, "PBEsol": -0.2}, "initial-state_part_in_r²SCAN_eV": -0.38, "final-state_part_in_r²SCAN_eV": 0.19}], "in_r²SCAN": {"bader_charge_without_and_with_the_hole_e": [0.15, 0.65], "range_of_the_like_atoms'_initial-state_shifts_from_this_one_eV": [-0.02, 0.06], "correction_for_the_hole's_images_already_included_eV": 0.0}}, {"line": "Cu 2p3/2", "atom": "Cu4", "which_is": "surface Cu bonded to 9 Cu, and to Ge of the species", "atoms_like_it_with_itself": 3, "bond_lengths_ang": {"Cu": "2.47 to 2.62", "species Ge": [2.36]}, "height_over_the_clean_face's_outermost_heavy_atom_ang": 0.0, "binding_energy_eV": {"r²SCAN": 932.94, "RPBE": 932.96, "PBEsol": 932.96}, "shifts": [{"from": "the substrate's own line", "eV": {"r²SCAN": 0.14, "RPBE": 0.15, "PBEsol": 0.15}, "initial-state_part_in_r²SCAN_eV": 0.24, "final-state_part_in_r²SCAN_eV": -0.1}], "in_r²SCAN": {"bader_charge_without_and_with_the_hole_e": [-0.1, 0.39], "correction_for_the_hole's_images_already_included_eV": 0.0}}], "agreement_of_the_functionals": {"shifts_whose_sign_they_agree_on": 4, "shifts_whose_sign_they_disagree_on": 0, "their_mean_span": "0.16 eV, or 8% of the shifts' mean size"}, "clean_face's_top_atoms'_binding_energies_in_r²SCAN_eV": ["Cu bonded to 9 Cu, 0.0 Å deep: 932.48", "Cu bonded to 12 Cu, 2.0 Å deep: 932.77"], "structure": {"about": "In Å, with z along the outward normal. The atoms with lines are numbered, and the rest of the species and the slab's nearest atoms follow.", "cell_ang": [[10.07, 0.0, 0.0], [-5.035, 8.721, 0.0], [0.0, 0.0, 19.0]], "atoms": ["Ge1 0.00 0.00 0.00", "Cl2 5.02 1.42 0.09", "Cu3 3.75 0.74 -1.77", "Cu4 -0.02 -1.52 -1.81", "Cl 3.83 -2.22 0.07", "Cu 5.08 -1.48 -1.77", "Cu 1.28 0.76 -1.83", "Cu 3.77 -3.70 -1.75", "Cu -1.30 0.74 -1.82", "Cu 6.32 0.71 -1.75", "Cu 5.03 2.93 -1.74", "Cu 2.45 -1.45 -1.71", "Cu -2.49 -1.48 -1.78", "Cu -1.27 -3.65 -1.80", "Cu 1.23 -3.66 -1.84", "Cu 2.54 1.43 -3.84", "Cu 0.00 -2.94 -3.85", "Cu 1.28 -0.76 -3.81", "Cu 3.78 -0.75 -3.79", "Cu -1.25 -0.75 -3.85", "Cu 5.04 1.43 -3.81", "Cu 2.49 2.92 -1.82", "Cu 0.00 2.87 -1.78", "Cu 1.28 5.06 -1.83", "Cu 2.53 5.79 -3.84", "Cu 2.52 -5.82 -1.83", "Cu 3.80 3.60 -3.82", "Cu 2.53 -2.92 -3.81", "Cu 6.29 -0.75 -3.79"]}, "run_times": ["the ground state of a slab in VASP, in PBEsol and then RPBE and then r²SCAN (67 atoms): 1,738 s on 16 vCPUs (AMD EPYC).", "a core hole of a slab in VASP, in PBEsol and then RPBE and then r²SCAN, 4 runs (67 atoms): 1,231 to 2,029 s each on 16 vCPUs (AMD EPYC, Intel Xeon)."]}